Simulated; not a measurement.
{"formula": "YTiIrO6", "space_group": "C2/c", "property": "magnetic ground state among collinear orders", "method": {"name": "r²SCAN", "program": "dft", "known_error": "On insulators without a U in our tests, it told rightly whether a magnet has a net moment or is an antiferromagnet in 124 of 135, missed measured ordered moments by 0.4 μB on average, and gave an order to 9 of 22 that really have none. Its competing phases and elements may have used any of our builds. Put on one zero, their energies agreed within 0.13 meV per atom in nine of ten, but about one magnetic run in fifty ended in another state."}, "notes": ["The moments are spins alone, and a site's is that within a sphere whose radius is about 0.4 of its atom's shortest bond. That holds only a third to three quarters of a 4d or 5d ion's spin.", "A label such as O2 counts that element's sites, in the structure's order.", "The values with spin–orbit coupling rest on a further run, with no atom moved and the spins started along c. All the others leave it out.", "The magnetic orders were compared without spin–orbit coupling, which is strong on Ir, and can change which is lowest."], "caution": "Some of these results are doubtful; see the notes after them.", "structure": {"cell": {"a": 5.071, "b": 8.853, "c": 9.848, "beta": 91.01}, "sites": [["Y", "4a", 0, 0, 0], ["Ti", "4e", 0, 0.3454, 0.25], ["Ir", "4e", 0, 0.6651, 0.25], ["O", "8f", 0.1398, 0.4994, 0.1351], ["O", "8f", 0.1779, 0.1758, 0.6425], ["O", "8f", 0.1813, 0.1772, 0.1437]], "relaxed_in": "r²SCAN", "starting_structure": "a calculated one from the Alexandria database"}, "values": {"magnetic_order": "antiferromagnetic", "kind_of_order_is_decided_in_this_method": true, "net_moment_μB_per_formula_unit": 0.0, "site_moments_μB": {"Ir": [0.81, -0.81], "O2": [0.05, -0.05], "O1": [0.08, -0.08], "O3": [0.21, -0.21]}, "with_spin_orbit": {"sizes_of_spin_moments_μB": {"Ir": 0.73, "O": {"from": 0.05, "to": 0.19}}}, "without_it_on_the_same_k_points": {"sizes_of_spin_moments_μB": {"Ir": 0.81, "O": {"from": 0.05, "to": 0.21}}}, "list_of_orders": [{"order": "the ground state's order (spins opposed in none of the Ir–Ir pairs at 5.11 Å and all at 5.70 Å)", "energy_meV_per_magnetic_atom": -4.3}, {"order": "spins opposed in none of the Ir–Ir pairs at 5.11 Å and half at 5.70 Å", "energy_meV_per_magnetic_atom": -0.8}, {"order": "parallel spins", "energy_meV_per_magnetic_atom": 0}, {"order": "spins opposed in 2/3 of the Ir–Ir pairs at 5.11 Å and 2/3 at 5.70 Å", "energy_meV_per_magnetic_atom": 45}]}, "ground_state": {"method": "r²SCAN", "program": "dft", "energy_above_hull_meV_per_atom": 64}, "notes_on_the_results": {"notes": ["By their coarse meshes of k-points, the list's energies can be several meV off.", "The crystal's relaxation began in space group P-31c with 18 atoms in the primitive cell, and didn't keep that symmetry.", "Spins are parallel out to 5.10 Å, and opposed in all of the Ir–Ir pairs at 5.70 Å and in all at 5.73 Å. The spins form alternating (001) layers, 4.9 Å apart.", "This is the lowest state found from 15 collinear starts. The list's distances and energies, per Ir, are from rougher runs with fewer k-points, on the structure to which parallel spins first relaxed. With the two compared states relaxed and with the full k-points, this state lies 9.2 meV per Ir below parallel spins. The list leaves out further states, from +51 up. In the list, the states at −0.8, 0 and +45 are metals.", "The starting structure's symmetry leaves electrons in a partly filled degenerate level, which this order's lower symmetry splits. Parallel spins weren't found with the same distortion, so the small difference between the two may hold more than a coupling of the spins.", "Without a U, the gap in r²SCAN of a compound with moments on an open d shell can be several times too narrow.", "By the formula's charges, its Ir has four 5d electrons, and in an octahedron spin–orbit coupling usually leaves such an ion with no moment (J = 0). So the real crystal may well have no moments on Ir, and no order of them. In our tests K₂OsBr₆ and Ba₂YIrO₆ kept their moments even with the coupling, though both are really non-magnetic (Warzanowski et al., doi:10.1103/PhysRevB.108.125120, 2023; and Hammerath et al., arXiv:1707.06027, 2017)."]}}